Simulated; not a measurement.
{"formula": "Mn3B4", "space_group": "Immm", "property": "shifts of the vibrations at Γ with pressure", "method": {"name": "harmonic modes at Γ, from force constants by displacements in r²SCAN, in cells with 2% less and more volume, with the shape and atoms relaxed, in the same magnetic order", "program": "The DFT code, with our own scripts for the modes and their slopes", "known_error": "In our only test on a metal, Sb, the slope was nearly twice the measured one, while in 14 insulators without moments, half of 62 measured slopes, all under 10 cm⁻¹ per GPa, were met within 0.4."}, "notes": ["A Grüneisen parameter is −d ln ν/d ln V, and a slope is that times the frequency over the bulk modulus, both at zero pressure and 0 K.", "In our tests, two codes' Grüneisen parameters differed by up to 0.15 for lines above 170 cm⁻¹, and mostly by up to 0.4 for those from 90 to 150, and none under 90 was compared.", "The k-points can move a metal's low modes far: in our tests a denser mesh raised one by half in one metal, and made a large imaginary one real in another.", "The remaining notes are on the crystal's structure and ground state.", "r²SCAN can give a metal moments that are too large, or that the real one lacks, and can choose the wrong order."], "caution": "Some of these results are doubtful; see the notes after them.", "structure": {"cell": {"a": 2.943, "b": 3.004, "c": 12.876}, "sites": [["Mn", "2a", 0, 0, 0], ["Mn", "4j", 0.5, 0, 0.1873], ["B", "4i", 0, 0, 0.4334], ["B", "4j", 0.5, 0, 0.3585]], "relaxed_in": "r²SCAN", "starting_structure": "a measured one from the Crystallography Open Database"}, "values": {"highest_mode_slope_cm-1_per_GPa": 5.0, "highest_mode_gruneisen_parameter": 1.36, "least_gruneisen_parameter_of_modes_from_50_cm-1": 1.04, "modes": [{"frequency_cm-1": 215, "symmetry": "B2g", "allowed_in": "Raman", "gruneisen_parameter": 1.27, "slope_cm-1_per_GPa": 1.1, "kinetic_energy_and_motion": "Mn 94%"}, {"frequency_cm-1": 218, "symmetry": "B2u", "allowed_in": "infrared", "gruneisen_parameter": 1.48, "slope_cm-1_per_GPa": 1.4, "kinetic_energy_and_motion": "Mn 98%"}, {"frequency_cm-1": 220, "symmetry": "B3u", "allowed_in": "infrared", "gruneisen_parameter": 1.68, "slope_cm-1_per_GPa": 1.6, "kinetic_energy_and_motion": "Mn 99%"}, {"frequency_cm-1": 228, "symmetry": "B3g", "allowed_in": "Raman", "gruneisen_parameter": 1.53, "slope_cm-1_per_GPa": 1.5, "kinetic_energy_and_motion": "Mn 87%"}, {"frequency_cm-1": 271, "symmetry": "B1u", "allowed_in": "infrared", "gruneisen_parameter": 1.13, "slope_cm-1_per_GPa": 1.3, "kinetic_energy_and_motion": "Mn 99%"}, {"frequency_cm-1": 322, "symmetry": "Ag", "allowed_in": "Raman", "gruneisen_parameter": 1.7, "slope_cm-1_per_GPa": 2.3, "kinetic_energy_and_motion": "Mn 100%"}, {"frequency_cm-1": 461, "symmetry": "B3u", "allowed_in": "infrared", "gruneisen_parameter": 1.55, "slope_cm-1_per_GPa": 3.0, "kinetic_energy_and_motion": "B 79%, Mn 21%"}, {"frequency_cm-1": 467, "symmetry": "B2g", "allowed_in": "Raman", "gruneisen_parameter": 1.28, "slope_cm-1_per_GPa": 2.5, "kinetic_energy_and_motion": "B 94%"}, {"frequency_cm-1": 469, "symmetry": "B1u", "allowed_in": "infrared", "gruneisen_parameter": 1.61, "slope_cm-1_per_GPa": 3.2, "kinetic_energy_and_motion": "B 78%, Mn 22%"}, {"frequency_cm-1": 494, "symmetry": "B2u", "allowed_in": "infrared", "gruneisen_parameter": 1.57, "slope_cm-1_per_GPa": 3.2, "kinetic_energy_and_motion": "B 87%"}, {"frequency_cm-1": 497, "symmetry": "B3g", "allowed_in": "Raman", "gruneisen_parameter": 1.76, "slope_cm-1_per_GPa": 3.7, "kinetic_energy_and_motion": "B 88%"}, {"frequency_cm-1": 523, "symmetry": "B3g", "allowed_in": "Raman", "gruneisen_parameter": 1.04, "slope_cm-1_per_GPa": 2.3, "kinetic_energy_and_motion": "B 99%"}, {"frequency_cm-1": 525, "symmetry": "B2u", "allowed_in": "infrared", "gruneisen_parameter": 1.14, "slope_cm-1_per_GPa": 2.5, "kinetic_energy_and_motion": "B 90%"}, {"frequency_cm-1": 550, "symmetry": "Ag", "allowed_in": "Raman", "gruneisen_parameter": 1.47, "slope_cm-1_per_GPa": 3.4, "kinetic_energy_and_motion": "B 100%"}, {"frequency_cm-1": 700, "symmetry": "B1u", "allowed_in": "infrared", "gruneisen_parameter": 1.13, "slope_cm-1_per_GPa": 3.3, "kinetic_energy_and_motion": "B 100%; stretches B–B"}, {"frequency_cm-1": 810, "symmetry": "B2g", "allowed_in": "Raman", "gruneisen_parameter": 1.42, "slope_cm-1_per_GPa": 4.8, "kinetic_energy_and_motion": "B 99%; stretches B–B"}, {"frequency_cm-1": 824, "symmetry": "B3u", "allowed_in": "infrared", "gruneisen_parameter": 1.31, "slope_cm-1_per_GPa": 4.5, "kinetic_energy_and_motion": "B 99%; stretches B–B"}, {"frequency_cm-1": 883, "symmetry": "Ag", "allowed_in": "Raman", "gruneisen_parameter": 1.36, "slope_cm-1_per_GPa": 5.0, "kinetic_energy_and_motion": "B 100%; stretches B–B"}], "bulk_modulus_GPa": 238, "percent_change_of_axes_for_1_percent_of_volume": {"a": 0.27, "b": 0.43, "c": 0.3}}, "ground_state": {"method": "r²SCAN", "program": "dft", "energy_above_hull_meV_per_atom": 20, "magnetic_order": "ferromagnetic"}, "notes_on_the_results": {"notes": ["If it's really a metal, free electrons largely hide the infrared lines.", "A separate calculation of its harmonic spectrum, by frozen waves, found no imaginary mode at its own wavevectors."]}, "run_times": {"this_property": ["r²SCAN relaxation in a fixed cell, 6 runs (7 atoms, 1,600 k-points, spin-polarised): from 9 s (2 steps) to 16 s (4 steps) on 16 vCPUs (AMD EPYC), summing to 78 s.", "r²SCAN finite-difference Γ-point phonons with their ground state, 3 runs (7 atoms, 1,600 k-points, spin-polarised): 4.3 to 4.7 min each on 16 vCPUs (AMD EPYC), summing to 13 min.", "Together these used 3.9 vCPU-hours."]}}